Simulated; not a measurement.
{"series": "a molecule that passivates one dangling bond and frees an H atom (at H110, a dangling bond on In, backed by two P and one O) in a stack of HfO₂ on In-terminated InP(001), by the molecule", "what_changes": "the molecule", "about": "These values are gathered from the members' own records, and the series may have further members that aren't given here. A pair of members is compared in the methods that have both. The methods disagree on it if two put it in opposite orders, each by more than any stated margin, and it's otherwise too close to tell if one is within that margin. Signs are counted likewise. A percentage is null where the mean size is within the margin. Agreement between methods doesn't show that they're right.", "quantities": [{"quantity": "the reverse barrier, in eV", "methods_and_checks": ["Plane-wave PAW DFT, with waves that fade out about a cutoff of 510 eV and end at 561, the one k-point (¼, ¼, ¼) and 0.01 eV of Gaussian smearing. A learned potential proposed each route, and r²SCAN and HSE06 each relaxed its ends and its elastic band, unless a member's note says otherwise. The other hybrids are single points on HSE06's path, and the other functionals on r²SCAN's. Each member has its own lowest route, so the partner atoms can differ, as well as what the series changes. A route has a start and an end. Each is this route's own local minimum, with the reactants or the products side by side, and their lowest form can lie well under it. A site alone was relaxed once from the clean stack's structure, with no search for lower forms. Against 10 measured activation energies of H₂'s reaction with dangling bonds and of the H's loss, with zero-point terms, HSE06 was 0.35 eV off on average (16% of their size). That missed our marks, but beat predicting no change between like cases. The others' mean misses were: HISS 0.36 eV (17%), r²SCAN 0.39 eV (18%). At the Si and Ge of a channel, its barriers counted from H₂ in the gas were on average 0.33 eV too low (21%), and its energies to free an H atom 0.48 eV too high (18%). Some of the measured barriers count from H₂ dissolved in the oxide, which could move that first error by 0.1 eV (6%) either way. Those are all in Si, SiGe, SiC or SiO₂, and no other material's, passivant's or step's energy was checked."], "members": [{"member": "H₂", "note": "In HSE06 and r²SCAN the H that is given off ends bonded to In7 and P15, and not as a free atom. An H lies between its bonds at only one of HSE06's and r²SCAN's tops. So r²SCAN's zero-point terms may not suit the hybrids' barriers, and neither the hybrids' rates nor an isotope ratio is given.", "HSE06": 0.62, "HISS": 0.82, "LC-ωPBE": 1.11, "r²SCAN": 0.51, "r²SCAN+rVV10": 0.48, "RPBE": 0.38}, {"member": "NH₃", "note": "In HSE06 and r²SCAN the H that is given off ends bonded to P14, and not as a free atom. The two paths differ in whether O167–Hf197 and In1–O171 change, so some of the functionals' spread may come from that.", "HSE06": 0.88, "HISS": 0.98, "LC-ωPBE": 1.01, "r²SCAN": 0.78, "r²SCAN+rVV10": 0.77, "RPBE": 0.71}], "agreement": {"margin": 0.05, "all methods": {"on_each_member's_sign": {"agree": 2, "disagree": 0}, "on_each_pair's_order": {"agree": 0, "disagree": 1}}, "HISS against HSE06": {"on_each_member's_sign": {"agree": 2, "disagree": 0}, "on_each_pair's_order": {"agree": 1, "disagree": 0}, "mean_difference": 0.15, "mean_absolute_difference_as_percent_of_the_mean_size": 20.0, "mean_absolute_difference_in_changes_between_members_as_percent_of_their_mean_size": 38.5}, "LC-ωPBE against HSE06": {"on_each_member's_sign": {"agree": 2, "disagree": 0}, "on_each_pair's_order": {"agree": 0, "disagree": 1}, "mean_difference": 0.31, "mean_absolute_difference_as_percent_of_the_mean_size": 41.3, "mean_absolute_difference_in_changes_between_members_as_percent_of_their_mean_size": 138.5}, "r²SCAN against HSE06": {"on_each_member's_sign": {"agree": 2, "disagree": 0}, "on_each_pair's_order": {"agree": 1, "disagree": 0}, "mean_difference": -0.105, "mean_absolute_difference_as_percent_of_the_mean_size": 14.0, "mean_absolute_difference_in_changes_between_members_as_percent_of_their_mean_size": 3.8}, "r²SCAN+rVV10 against HSE06": {"on_each_member's_sign": {"agree": 2, "disagree": 0}, "on_each_pair's_order": {"agree": 1, "disagree": 0}, "mean_difference": -0.125, "mean_absolute_difference_as_percent_of_the_mean_size": 16.7, "mean_absolute_difference_in_changes_between_members_as_percent_of_their_mean_size": 11.5}, "RPBE against HSE06": {"on_each_member's_sign": {"agree": 2, "disagree": 0}, "on_each_pair's_order": {"agree": 1, "disagree": 0}, "mean_difference": -0.205, "mean_absolute_difference_as_percent_of_the_mean_size": 27.3, "mean_absolute_difference_in_changes_between_members_as_percent_of_their_mean_size": 26.9}}}]}